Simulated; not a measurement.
{"formula": "Cs2MgSnS4", "space_group": "I-4", "property": "band gap", "method": {"name": "HSE06, without phonons or spin–orbit coupling, but for the values that name the coupling", "program": "dft", "known_error": "In our tests on 150 semiconductors to which it gave 1 to 4 eV, HSE06 missed the measured gap by 0.3 eV on average, and was up to about 1 eV too narrow in ionic ones."}, "notes": ["The change that spin–orbit coupling makes to the gap is from HSE06 made self-consistent with it.", "Coordinates of k are in the reciprocal axes of the conventional cell."], "values": {"band_gap_eV": 3.64, "gap_type": "direct", "valence_top_at": "Γ", "conduction_bottom_at": "Γ", "least_direct_gap_eV": 3.64, "band_gap_with_spin_orbit_eV": 3.63, "least_direct_gap_with_spin_orbit_eV": 3.63}, "structure": {"cell": {"a": 7.541, "c": 8.73}, "sites": [["Cs", "2a", 0, 0, 0], ["Cs", "2c", 0, 0.5, 0.25], ["Mg", "2b", 0, 0, 0.5], ["Sn", "2d", 0, 0.5, 0.75], ["S", "8g", 0.1397, 0.2614, 0.613]], "relaxed_in": "r²SCAN+rVV10", "starting_structure": "a calculated one from the Alexandria database"}, "ground_state": {"method": "r²SCAN+rVV10", "program": "dft", "energy_above_hull_meV_per_atom": 36, "band_gap_eV": 3.05, "band_gap_with_spin_orbit_eV": 3.04, "magnetic_order": "none"}, "notes_on_the_results": {"notes": ["The valence bands are as high at a point near k = (0.17, 0.11, 0.06), to within 0.01 eV."]}, "run_times": {"this_property": ["HSE06 single point with band energies, 2 runs (8 atoms): 7 s (16 k-points, bands at 1 k-point) and 14 s (3×3×3 k-mesh, bands at 6 k-points) on 16 vCPUs.", "HSE06+SOC single point with band energies (8 atoms, 16 k-points, bands at 1 k-point): 46 s on 16 vCPUs (Intel Xeon).", "Together these used 18 vCPU-minutes."]}}